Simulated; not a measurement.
{"formula": "C12H13BN8", "space_group": "P2_1", "property": "spin–orbit splittings at the band edges", "method": {"name": "r²SCAN with spin–orbit coupling", "program": "dft", "known_error": "In our tests on 11 semiconductors with no atom heavier than tellurium, r²SCAN's split-off energies were typically 5% under the measured ones (in Carrier and Wei, arXiv:cond-mat/0403409), while its gaps are usually too narrow, and its spin splittings have had only one test against measurement (Sakano et al., arXiv:1205.3005)."}, "notes": ["The bands, and so the gap, were made self-consistent with spin–orbit coupling, with no atom moved.", "Coordinates of k are in the reciprocal axes of the conventional cell.", "The remaining notes are on the crystal's structure and ground state.", "In a crystal of molecules, the gap in r²SCAN+rVV10 was typically 35 to 45% narrower than by G₀W₀ in our tests."], "structure": {"cell": {"a": 6.997, "b": 9.891, "c": 9.122, "beta": 93.89}, "sites": [["C", "2a", -0.001, 0, 0.2165], ["C", "2a", 0.0265, 0.0257, 0.6062], ["C", "2a", 0.0769, 0.2923, 0.8154], ["C", "2a", 0.0691, 0.4382, 0.191], ["C", "2a", 0.1251, 0.9092, 0.6402], ["C", "2a", 0.1579, 0.9256, 0.2604], ["C", "2a", 0.3445, 0.6857, 0.0028], ["C", "2a", 0.3688, 0.6279, 0.542], ["C", "2a", 0.387, 0.2606, 0.4475], ["C", "2a", 0.4111, 0.0459, 0.9837], ["C", "2a", 0.4697, 0.2681, 0.5874], ["C", "2a", 0.4883, 0.0471, 0.851], ["H", "2a", -0.0176, 0.1089, 0.2174], ["H", "2a", 0.0387, 0.0974, 0.5185], ["H", "2a", 0.1543, 0.2001, 0.8415], ["H", "2a", 0.1466, 0.4266, 0.0933], ["H", "2a", 0.2359, 0.8627, 0.5807], ["H", "2a", 0.2354, 0.7538, 0.9563], ["H", "2a", 0.2618, 0.5564, 0.5718], ["H", "2a", 0.2966, 0.957, 0.3067], ["H", "2a", 0.2599, 0.3106, 0.401], ["H", "2a", 0.2895, -0.0071, 0.0215], ["H", "2a", 0.4272, 0.3231, 0.6821], ["H", "2a", 0.4464, -0.0054, 0.7507], ["H", "2a", 0.5003, 0.6511, 0.8136], ["B", "2a", 0.2324, 0.6647, 0.2695], ["N", "2a", 0.0656, 0.8553, 0.7683], ["N", "2a", 0.1002, 0.5435, 0.2862], ["N", "2a", 0.1092, 0.7915, 0.2399], ["N", "2a", 0.1487, 0.4152, 0.8306], ["N", "2a", 0.3594, 0.6361, 0.1395], ["N", "2a", 0.373, 0.6834, 0.4064], ["N", "2a", 0.483, 0.6338, 0.9274], ["N", "2a", 0.4898, 0.1724, 0.367]], "relaxed_in": "r²SCAN+rVV10", "starting_structure": "a measured one from the Crystallography Open Database"}, "values": {"r²SCAN_gap_without_the_coupling_eV": 4.28, "r²SCAN_gap_with_the_coupling_eV": 4.28, "valence_top_at": "near k = (0.17, 0, 0.42)", "conduction_bottom_at": "near k = (0.5, 0.17, 0)", "valence_spin_splitting_meV": 0, "conduction_spin_splitting_meV": 0}, "ground_state": {"method": "r²SCAN+rVV10", "program": "dft", "energy_above_hull_meV_per_atom": 185, "magnetic_order": "none"}, "notes_on_the_results": {"notes": ["Without the coupling, neither edge is a threefold level that lies clear of the other bands, so no split-off energy is given.", "Spins at the valence edge: the band's two branches lie within 1 meV of each other. The edge lies 0.157 Å⁻¹ from the zone-boundary point k = (0, 0, 0.5), where time reversal makes them meet, and 13 meV higher than the band there. That is more than the splitting, so the edge has been moved by something else, and no linear coefficient describes it.", "Spins at the conduction edge: the band's two branches lie within 1 meV of each other. The edge lies 0.106 Å⁻¹ from the zone-boundary point k = (0.5, 0, 0), where time reversal makes them meet, and 2.8 meV lower than the band there. That is more than the splitting, so the edge has been moved by something else, and no linear coefficient describes it."]}, "run_times": {"this_property": ["r²SCAN single point, 2 runs (68 atoms): 6 s (16 k-points) and 34 s (72 k-points) on 16 vCPUs (AMD EPYC).", "r²SCAN single point with band energies, 3 runs (68 atoms, 16 k-points): from 12 s (bands at 20 k-points) to 42 s (bands at 45 k-points) on 16 vCPUs, summing to 93 s.", "r²SCAN+SOC single point with band energies (68 atoms, 16 k-points, with a search for the band edges over many further k-points): 4.1 min on 16 vCPUs (Intel Xeon).", "Together these used 1.7 vCPU-hours."]}}